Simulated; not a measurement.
{"series": "Exchange of hydroxide, oxide or water for C₆H₆O₃, to give M(VI) with 1 × maltolate, at a net charge of 0", "what_changes": "the element M", "about": "These values are gathered from the members' own records, and the series may have further members that aren't given here. A pair of members is compared in the methods that have both. The methods disagree on it if two put it in opposite orders, each by more than any stated margin, and it's otherwise too close to tell if one is within that margin. Signs are counted likewise. A percentage is null where the mean size is within the margin. Agreement between methods doesn't show that they're right.", "quantities": [{"quantity": "log₁₀ K of exchange, with 12 outer waters", "methods_and_checks": ["Single points in def2-TZVPD and SMD water, with any CCSD(T) in a local approximation (DLPNO) and near its basis limit, on B3LYP-D4's structures and vibrations of the lowest forms that a learned potential proposed, at 25 °C. Any CCSD(T) has ωB97M-V's outer waters. All methods share their arrangements, which scatter by about 6 kJ/mol a solute, so small differences between members may be chance. We found too few measured constants of this sort to check it. As a rough guide, this is the check of our binding constants. Against 553 binding constants that were measured, or follow from measured constants, ωB97M-V's values with 12 outer waters were 2.5 powers of ten off on average (50% of their mean size), with a mean error of +1.8.", "The local approximation can err more for a metal's oxo ions than for other species. On seven such reactions it was within 0.04 eV of canonical CCSD(T) for four, and off by 1.0, 2.2 and 2.3 powers of ten for the rest, the last being for HMnO₄'s pKa with no outer waters, which it puts at −2.0 against the canonical −4.3 (about 50% off)."], "members": [{"member": "Mo", "note": "[MoO₂(OH)₂(H₂O)] + C₆H₆O₃ ⇌ [MoO₂(C₆H₅O₃)(OH)(H₂O)] + H₂O.", "ωB97M-V": 8.5, "PBE0-D3(BJ)": 6.9, "r²SCAN-D4": 8.1, "CCSD(T)": 10.0}, {"member": "W", "note": "[WO₂(OH)₂(H₂O)₂] + C₆H₆O₃ ⇌ [WO₂(C₆H₅O₃)(OH)(H₂O)] + 2 H₂O.", "ωB97M-V": 7.1, "PBE0-D3(BJ)": 7.9, "r²SCAN-D4": 7.3, "CCSD(T)": 7.7}], "agreement": {"margin": 0.5, "all methods": {"on_each_member's_sign": {"agree": 2, "disagree": 0}, "on_each_pair's_order": {"agree": 0, "disagree": 1}}, "PBE0-D3(BJ) against ωB97M-V": {"on_each_member's_sign": {"agree": 2, "disagree": 0}, "on_each_pair's_order": {"agree": 0, "disagree": 1}, "mean_difference": -0.4, "mean_absolute_difference_as_percent_of_the_mean_size": 15.4, "mean_absolute_difference_in_changes_between_members_as_percent_of_their_mean_size": 171.4}, "r²SCAN-D4 against ωB97M-V": {"on_each_member's_sign": {"agree": 2, "disagree": 0}, "on_each_pair's_order": {"agree": 1, "disagree": 0}, "mean_difference": -0.1, "mean_absolute_difference_as_percent_of_the_mean_size": 3.8, "mean_absolute_difference_in_changes_between_members_as_percent_of_their_mean_size": 42.9}, "CCSD(T) against ωB97M-V": {"on_each_member's_sign": {"agree": 2, "disagree": 0}, "on_each_pair's_order": {"agree": 1, "disagree": 0}, "mean_difference": 1.05, "mean_absolute_difference_as_percent_of_the_mean_size": 13.5, "mean_absolute_difference_in_changes_between_members_as_percent_of_their_mean_size": 64.3}}}, {"quantity": "log₁₀ K of exchange, with no outer waters", "methods_and_checks": ["Single points in def2-TZVPD and SMD water, with any CCSD(T) in a local approximation (DLPNO) and near its basis limit, on B3LYP-D4's structures and vibrations of the lowest forms that a learned potential proposed, at 25 °C. Each species' form was chosen by ωB97M-V, allowing for outer waters, and so needn't be its lowest without them, or in another method. We found too few measured constants of this sort to check it. As a rough guide, this is the check of our binding constants. Against 553 binding constants that were measured, or follow from measured constants, ωB97M-V's values with no outer waters were 9.3 powers of ten off on average (185% of their mean size), with a mean error of +9.3.", "The local approximation can err more for a metal's oxo ions than for other species. On seven such reactions it was within 0.04 eV of canonical CCSD(T) for four, and off by 1.0, 2.2 and 2.3 powers of ten for the rest, the last being for HMnO₄'s pKa with no outer waters, which it puts at −2.0 against the canonical −4.3 (about 50% off)."], "members": [{"member": "Mo", "note": "[MoO₂(OH)₂(H₂O)] + C₆H₆O₃ ⇌ [MoO₂(C₆H₅O₃)(OH)(H₂O)] + H₂O.", "ωB97M-V": 5.7, "PBE0-D3(BJ)": 5.6, "r²SCAN-D4": 6.7, "LC-ωPBE-D3(BJ)": 5.9, "CCSD(T)": 7.2}, {"member": "W", "note": "[WO₂(OH)₂(H₂O)₂] + C₆H₆O₃ ⇌ [WO₂(C₆H₅O₃)(OH)(H₂O)] + 2 H₂O.", "ωB97M-V": 7.4, "PBE0-D3(BJ)": 7.9, "r²SCAN-D4": 7.5, "LC-ωPBE-D3(BJ)": 8.0, "CCSD(T)": 7.9}], "agreement": {"margin": 0.5, "all methods": {"on_each_member's_sign": {"agree": 2, "disagree": 0}, "on_each_pair's_order": {"agree": 1, "disagree": 0}}, "PBE0-D3(BJ) against ωB97M-V": {"on_each_member's_sign": {"agree": 2, "disagree": 0}, "on_each_pair's_order": {"agree": 1, "disagree": 0}, "mean_difference": 0.2, "mean_absolute_difference_as_percent_of_the_mean_size": 4.6, "mean_absolute_difference_in_changes_between_members_as_percent_of_their_mean_size": 35.3}, "r²SCAN-D4 against ωB97M-V": {"on_each_member's_sign": {"agree": 2, "disagree": 0}, "on_each_pair's_order": {"agree": 1, "disagree": 0}, "mean_difference": 0.55, "mean_absolute_difference_as_percent_of_the_mean_size": 8.4, "mean_absolute_difference_in_changes_between_members_as_percent_of_their_mean_size": 52.9}, "LC-ωPBE-D3(BJ) against ωB97M-V": {"on_each_member's_sign": {"agree": 2, "disagree": 0}, "on_each_pair's_order": {"agree": 1, "disagree": 0}, "mean_difference": 0.4, "mean_absolute_difference_as_percent_of_the_mean_size": 6.1, "mean_absolute_difference_in_changes_between_members_as_percent_of_their_mean_size": 23.5}, "CCSD(T) against ωB97M-V": {"on_each_member's_sign": {"agree": 2, "disagree": 0}, "on_each_pair's_order": {"agree": 1, "disagree": 0}, "mean_difference": 1.0, "mean_absolute_difference_as_percent_of_the_mean_size": 15.3, "mean_absolute_difference_in_changes_between_members_as_percent_of_their_mean_size": 58.8}}}, {"quantity": "the product's shortest bond from the centre to that ligand, in Å", "methods_and_checks": ["B3LYP-D4 in C-PCM water, with no outer waters. Each species' form was chosen by ωB97M-V, allowing for outer waters, and so needn't be its lowest without them, or in another method."], "members": [{"member": "Mo", "note": "In [MoO₂(C₆H₅O₃)(OH)(H₂O)].", "B3LYP-D4": 2.014}, {"member": "W", "note": "In [WO₂(C₆H₅O₃)(OH)(H₂O)].", "B3LYP-D4": 2.02}]}]}